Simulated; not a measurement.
{"formula": "Mg3Au5", "space_group": "P4/mmm", "property": "electric field gradients and quadrupole couplings", "method": {"name": "r²SCAN", "program": "dft", "known_error": "These runs use's own PAW data, which differ from the ground state's."}, "notes": ["The gradients are for atoms at rest. Vzz is the tensor's principal value of largest size. A coupling is the size of eQVzz/h, for the isotope's tabulated quadrupole moment Q (Stone, IAEA, INDC(NDS)-0833, 2021). A site's number counts its element's sites in the structure's order.", "Spin–orbit coupling is left out, which can move the gradients at and beside Au. In our tests it moved some heavy elements' by next to nothing, and Bi's in Bi₂Se₃ by over half."], "caution": "Some of these results are doubtful; see the notes after them.", "structure": {"cell": {"a": 3.413, "c": 12.023}, "sites": [["Mg", "1a", 0, 0, 0], ["Mg", "2h", 0.5, 0.5, 0.3692], ["Au", "1b", 0, 0, 0.5], ["Au", "2g", 0, 0, 0.2557], ["Au", "2h", 0.5, 0.5, 0.1195]], "relaxed_in": "r²SCAN", "starting_structure": "a guess, made by putting other elements into another crystal's structure, and relaxing or resizing it with learned potentials"}, "values": {"sites": {"Mg1": {"Vzz_1e21_V_per_m2": 0.4, "asymmetry": 0.0, "isotope": "25Mg", "quadrupole_coupling_size_MHz": 1.9, "highest_NQR_line_MHz": 0.571}, "Mg2": {"Vzz_1e21_V_per_m2": 0.18, "asymmetry": 0.0, "isotope": "25Mg", "quadrupole_coupling_size_MHz": 0.87, "highest_NQR_line_MHz": 0.261}, "Au1": {"Vzz_1e21_V_per_m2": -19.0, "asymmetry": 0.0, "Vzz_axis": "along c (towards a neighbouring Au)", "isotope": "197Au", "quadrupole_coupling_size_MHz": 252, "highest_NQR_line_MHz": 126}, "Au2": {"Vzz_1e21_V_per_m2": -11.8, "asymmetry": 0.0, "Vzz_axis": "along c (along its bonds to Au and Mg)", "isotope": "197Au", "quadrupole_coupling_size_MHz": 157, "highest_NQR_line_MHz": 78.3}, "Au3": {"Vzz_1e21_V_per_m2": -15.6, "asymmetry": 0.0, "Vzz_axis": "along c (along its bonds to Au and Mg)", "isotope": "197Au", "quadrupole_coupling_size_MHz": 206, "highest_NQR_line_MHz": 103}}}, "ground_state": {"method": "r²SCAN", "program": "dft", "energy_above_hull_meV_per_atom": 3, "magnetic_order": "none"}, "notes_on_the_results": {"notes": ["By Löwdin's projections in the DFT code, Au1's d orbitals hold 9.82 electrons, and dxy + dx²−y² − (dxz + dyz)/2 − dz² is +0.02, with z along the axis of Vzz; Au2's d orbitals hold 9.82 electrons, and dxy + dx²−y² − (dxz + dyz)/2 − dz² is +0.01, with z along the axis of Vzz; Au3's d orbitals hold 9.82 electrons, and dxy + dx²−y² − (dxz + dyz)/2 − dz² is +0.01, with z along the axis of Vzz. These counts move charge from anions to cations, so they compare only between sites with like neighbours, and to about 0.03 electron. A positive imbalance makes Vzz more positive, but uneven p orbitals, which aren't counted, often outweigh it.", "The gradient at Au1, Au2 and Au3 is less sure than the known error says. Those of linear gold(I) were 11 to 38% too small, and those of square-planar gold(III) up to 1.9 mm/s off, most of all where the measured one is near zero.", "At Mg1 and Mg2, a coarser mesh of k-points may change the gradient by up to a quarter, or by 0.04 × 10²¹ V/m² where it is small.", "The remaining notes are on the crystal's structure and ground state.", "Learned potentials relaxed some other structures of this formula and put them higher, and DFT didn't calculate them, so one may still be lower."]}, "run_times": {"this_property": ["r²SCAN single point with electric field gradients (8 atoms, 2,890 k-points): 2.0 min on 4 vCPUs (Intel Xeon).", "r²SCAN single point with electric field gradients on a coarser k-mesh as a check (8 atoms, 1,352 k-points): 44 s on 4 vCPUs (Intel Xeon).", "r²SCAN single point (8 atoms, 600 k-points): 18 s on 4 vCPUs (AMD EPYC).", "Together these used 12 vCPU-minutes."]}}